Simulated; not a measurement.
{"formula": "BaAgCr2O8", "space_group": "P-1", "property": "refractive index and optical absorption", "method": {"name": "r²SCAN by independent particles, moved to HSE06's gap, without excitons, local fields, phonons or spin–orbit coupling", "program": "dft", "known_error": "We have no test on magnets, and in our tests on 54 other crystals with direct gaps over 1.2 eV, it missed the refractive index measured below the gap by 3% on average."}, "notes": ["The onsets share the error of HSE06's gap. We have no test on such magnets, and in our tests on 44 magnetic insulators of 3d metals HSE06 missed the measured gap by 0.7 eV on average.", "The remaining notes are on the crystal's structure and ground state.", "r²SCAN can choose the wrong magnetic order, or give one to a crystal that really has none."], "caution": "Some of these results are doubtful; see the notes after them.", "structure": {"cell": {"a": 5.26, "b": 7.862, "c": 8.714, "alpha": 78.79, "beta": 89.88, "gamma": 74.33}, "sites": [["Ag", "2i", 0.2492, 0.5008, 0.7497], ["Ba", "1a", 0, 0, 0], ["Ba", "1f", 0.5, 0, 0.5], ["Cr", "2i", 0.1078, 0.7447, 0.3763], ["Cr", "2i", 0.393, 0.2558, 0.1235], ["O", "2i", 0.0091, 0.9655, 0.3408], ["O", "2i", 0.1621, 0.3271, 0.6094], ["O", "2i", 0.2007, 0.3207, 0.9597], ["O", "2i", 0.2296, 0.312, 0.2717], ["O", "2i", 0.2712, 0.6895, 0.228], ["O", "2i", 0.3009, 0.6787, 0.5399], ["O", "2i", 0.3383, 0.671, 0.8931], ["O", "2i", 0.4927, 0.035, 0.1599]], "relaxed_in": "r²SCAN", "starting_structure": "a calculated one from the Alexandria database"}, "values": {"refractive_index_at_long_wavelengths": 2.26, "electronic_permittivity": 5.1, "refractive_index_at_589_nm": 2.07, "refractive_index_at_589_nm_by_polarisation": {"at 31° from c": 1.51, "at 51° from b": 2.22, "at 45° from b": 2.48}, "birefringence_at_long_wavelengths": 0.262, "birefringence_at_589_nm": 0.974, "abbe_number": null, "onset_of_direct_absorption_at_1_per_μm_eV": 1.9, "onset_above_band_gap_eV": 0.02, "onset_of_direct_absorption_at_10_per_μm_eV": 2.06, "direct_absorption_at_589_nm_per_μm": 5.5, "efficiency_of_an_ideal_solar_cell_0.5_μm_thick_by_direct_absorption_percent": 20.5}, "ground_state": {"method": "r²SCAN", "program": "dft", "energy_above_hull_meV_per_atom": 56, "magnetic_order": "antiferromagnetic"}, "notes_on_the_results": {"notes": ["Every transition is moved up by 1.23 eV, which makes the least direct gap 1.90 eV, as in HSE06. That is also its band gap, to within 0.02 eV.", "The transition across r²SCAN's least direct gap is weak: its Kane energy 2|p|²/m is 0.02 eV, as a mean over polarisations. The first transition at that point whose mean Kane energy is 1 eV or more lies 2.86 eV higher.", "Some polarisation reaches 1 per μm at 1.90 eV, and at 3.24 eV all of them do, a spread of 1.34 eV. The first polarisation lies at 31° from c and the last at 49° from a, 83° apart. In between, the strongest absorption falls back to 1.1 per μm, at 2.76 eV.", "Up to 9 eV, the mean ε₂, smoothed by 0.1 eV, has 5 peaks, of which the lowest in energy and the most prominent are 1.0 at 2.0 eV, 2.7 at 3.2 eV, 5.6 at 5.0 eV and 5.9 at 7.0 eV.", "Light of 589 nm lies above the direct gap, so the index there is the real part of a complex one, which we haven't tested and which can change fast with the wavelength. The mean index doesn't rise from 656 nm to 486, where it is 2.68 and 2.43, so it has no Abbe number.", "The mean indices, the absorption, its onsets and the efficiency are from n and k averaged over the three principal polarisations, whose permittivities are the eigenvalues of the complex tensor. The electronic permittivity is the mean of those eigenvalues in the static limit, and so needn't be the mean index squared. At 589 nm the three polarisations have indices of 1.51, 2.22 and 2.48, and coefficients 4πk/λ of 16, 0.12 and 0.20 per μm. The onsets that are given for single polarisations are for linear ones, which needn't be these. Where the polarisations differ much, a real film or powder can be far from their mean, depending on its grains' size and orientation.", "Sunlight (AM1.5G) offers 17.3 mA/cm² above the band gap of 1.89 eV, of which a film 500 nm thick on a mirror, with no reflection at its front, absorbs 14.1. With only the radiative loss of a perfect absorber with that gap, a film's efficiency would be 20.5%. That is as uncertain as the absorption near the edge.", "The shift exceeds the gap that it corrects, so the strength of the absorption near the edge is uncertain. Where that absorption is strong, the index is uncertain too, even at long wavelengths. In a magnet one shift for all transitions is crude, and those within an ion's own shell, which colour many such crystals, are missing.", "The remaining notes are on the crystal's structure and ground state.", "The crystal's relaxation began in space group R-3 with 12 atoms in the primitive cell, and didn't keep that symmetry.", "Against the structure on which the magnetic orders were first compared, the lowest one's relaxation strains the crystal by up to 5.2% and shifts atoms by up to 0.17 Å.", "Without a U, the gap in r²SCAN of a compound with moments on an open d shell can be several times too narrow."]}, "run_times": {"this_property": ["HSE06 single point with band energies (48 atoms, 12 k-points, bands at 7 k-points, spin-polarised): 2.1 min on 32 vCPUs (AMD EPYC).", "r²SCAN single point with independent-particle optics (48 atoms, 400 k-points, 414 bands, k·p interpolation between the k-points, spin-polarised): 14 min on 32 vCPUs (Intel Xeon).", "r²SCAN single point with independent-particle optics (48 atoms, 400 k-points, 1 k-point for the optics, 121 empty bands, spin-polarised): 38 min on 32 vCPUs (AMD EPYC).", "Together these used 29 vCPU-hours."]}}